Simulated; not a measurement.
{"formula": "MgS2O6F2", "space_group": "P-3", "property": "large polarons", "method": {"name": "r²SCAN+rVV10, by Fröhlich's model and Feynman's solution of it, from the band masses, the Born charges and the vibrations at Γ, with the response to a field in r²SCAN", "program": "dft", "known_error": "In our tests on six simple semiconductors and halides, the electrons' coupling lay within 20% of the value that follows from measurements in five (listed by Devreese, arXiv:cond-mat/0004497) and was half of it in CuCl (whose measured phonon we took from memory), and holes, edges of d or f bands and compounds of Pb, Bi or Po weren't tested."}, "notes": ["Masses are in electron masses, at the polar phonons' energy from each band edge, and α is the Fröhlich coupling. The model leaves out short-range forces, which can trap a carrier whatever its α.", "The remaining notes are on the crystal's structure and ground state.", "The gap in r²SCAN+rVV10 is typically 20 to 30% too narrow, by our tests."], "values": {"electron_frohlich_coupling": 2.22, "electron_polaron_binding_meV": 165, "electron_polaron_mass_m_e": 0.92, "hole_frohlich_coupling": null, "hole_polaron_binding_meV": null, "hole_polaron_mass_m_e": null, "mean_longitudinal_polar_phonon_meV": 72}, "structure": {"cell": {"a": 5.038, "c": 6.515}, "sites": [["Mg", "1a", 0, 0, 0], ["S", "2d", "1/3", "2/3", 0.2345], ["O", "6g", 0.0851, 0.3654, 0.1827], ["F", "2d", "1/3", "2/3", 0.4734]], "relaxed_in": "r²SCAN+rVV10", "starting_structure": "a guess, made by putting other elements into another crystal's structure, and relaxing or resizing it with learned potentials"}, "ground_state": {"method": "r²SCAN+rVV10", "program": "dft", "energy_above_hull_meV_per_atom": 0, "magnetic_order": "none"}, "notes_on_the_results": {"notes": ["ε∞ is 2.14 and ε₀ is 3.74, and 1/ε∞ − 1/ε₀, as a mean over directions, is 0.199. The longitudinal polar modes that screen most lie between 42 and 169 meV. One mean stands for them only roughly.", "Electrons, at Γ: the conductivity mass is 0.60, and α uses ⟨√m⟩² = 0.60. Summed over the polar modes, α is 2.22, and with a mean phonon of 72 meV the length √(ħ/2mω) is 9.4 Å. The polaron is bound by 165 meV, and its mass is 0.92.", "Holes, at L: their bands are flat in some direction, so they have no mass, and the model doesn't apply."]}, "run_times": {"this_property": ["r²SCAN+rVV10 finite-difference Γ-point phonons with their ground state (11 atoms, 81 k-points): 29 s on 16 vCPUs (AMD EPYC).", "r²SCAN DFPT permittivity and Born charges with their ground state (11 atoms, 81 k-points, further k-points of its own for the field's response): 8 s on 16 vCPUs (AMD EPYC).", "r²SCAN+rVV10 single point with band energies (11 atoms, 81 k-points, bands at 77 k-points): 12 s on 4 vCPUs (AMD EPYC).", "r²SCAN+rVV10 single point with band energies (11 atoms, 81 k-points, bands at 189 k-points): 6 s on 16 vCPUs (AMD EPYC).", "Together these used 12 vCPU-minutes."]}}